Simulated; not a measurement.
{"formula": "NaZnAs", "space_group": "P4/nmm", "property": "infrared spectrum", "method": {"name": "r²SCAN, from the harmonic vibrations at Γ and the Born charges", "program": "dft", "known_error": "In our tests of r²SCAN on 200 measured infrared and Raman lines of 41 crystals, half of the frequencies were within 1.6% and nine in ten within 7%, soft ones worst, but no intensity was compared with a measurement."}, "notes": ["By symmetry, the optical modes are 2A1g + B1g + 3Eg, seen in Raman spectra alone; and 2A2u + 2Eu, seen in infrared spectra alone.", "Only a few kinds of bond are examined in naming a mode's motion, so it may also stretch others.", "The lines are at their harmonic, transverse frequencies. Stability away from Γ wasn't calculated. Intensities are areas, averaged over directions and for a mole of the formula as it's written. A relative one has the largest as 100, and is null where symmetry forbids the line. Brackets give the direction of the field that is absorbed. Only the main shares of the kinetic energy are given."], "structure": {"origin_choice": 2, "cell": {"a": 4.141, "c": 7.053}, "sites": [["Na", "2c", 0.25, 0.25, 0.3512], ["Zn", "2a", 0.75, 0.25, 0], ["As", "2c", 0.25, 0.25, 0.7829]], "relaxed_in": "r²SCAN", "starting_structure": "a calculated one from the Materials Project"}, "values": {"infrared_active_lines": 4, "strongest_line_cm-1": 153, "its_intensity_km_per_mol": 528, "total_intensity_km_per_mol": 688, "highest_polar_longitudinal_frequency_cm-1": 237, "lines": [{"frequency_cm-1": 77, "symmetry": "Eg", "relative_intensity": null, "raman_active": true, "kinetic_energy": "As 65%, Zn 26%"}, {"frequency_cm-1": 121, "symmetry": "Eu (⊥ c)", "relative_intensity": 2, "raman_active": false, "kinetic_energy": "Na 55%, Zn 41%"}, {"frequency_cm-1": 128, "symmetry": "B1g", "relative_intensity": null, "raman_active": true, "kinetic_energy": "Zn 100%", "motion": "stretches Zn–As"}, {"frequency_cm-1": 141, "symmetry": "Eg", "relative_intensity": null, "raman_active": true, "kinetic_energy": "Na 67%, Zn 32%"}, {"frequency_cm-1": 153, "symmetry": "Eu (⊥ c)", "relative_intensity": 100, "raman_active": false, "kinetic_energy": "As 51%, Na 31%, Zn 19%", "motion": "stretches Zn–As"}, {"frequency_cm-1": 155, "symmetry": "A2u (∥ c)", "relative_intensity": 25, "raman_active": false, "kinetic_energy": "Na 80%, As 19%"}, {"frequency_cm-1": 168, "symmetry": "A1g", "relative_intensity": null, "raman_active": true, "kinetic_energy": "Na 79%, As 21%"}, {"frequency_cm-1": 182, "symmetry": "Eg", "relative_intensity": null, "raman_active": true, "kinetic_energy": "Zn 42%, As 34%, Na 24%", "motion": "stretches Zn–As"}, {"frequency_cm-1": 189, "symmetry": "A1g", "relative_intensity": null, "raman_active": true, "kinetic_energy": "As 79%, Na 21%"}, {"frequency_cm-1": 229, "symmetry": "A2u (∥ c)", "relative_intensity": 3, "raman_active": false, "kinetic_energy": "Zn 60%, As 35%", "motion": "stretches Zn–As"}]}, "ground_state": {"method": "r²SCAN", "program": "dft", "energy_above_hull_meV_per_atom": 0, "magnetic_order": "none"}, "notes_on_the_results": {"notes": ["The Born charges, as means over directions and each element's atoms, are 1.22 for Na, 1.69 for Zn and −2.91 for As. A line's dipole needn't follow from the mean Born charges, since their principal values run from 0.63 to 2.22 for Zn and from −3.33 to −2.07 for As.", "The remaining notes are on the crystal's structure and ground state.", "At its size, the gap in r²SCAN is typically 20 to 40% too narrow, by our tests, and can be under half the real one."]}, "run_times": {"this_property": ["r²SCAN DFPT Γ-point phonons, permittivity and Born charges with their ground state (6 atoms, 192 k-points, 1,792-point k-mesh for the density and further k-points of its own for the field's response): 50 s on 16 vCPUs (AMD EPYC)."]}}